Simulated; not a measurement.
{"formula": "Sr4V2O4(Se2O5)(SeO3)4", "space_group": "Fdd2", "property": "the gap and the moments in a hybrid functional", "method": {"name": "a hybrid functional, starting from the crystal as relaxed in r²SCAN", "program": "dft", "settings": {"hybrid": "B3LYP"}, "run_in": "B3LYP", "as_run": ["The DFT code calculated the crystal as relaxed in r²SCAN, with no atom moved, in B3LYP, which has 20% exact exchange at every range, with parameters fitted to molecules."], "in_general": "Bands and any moments are made self-consistent in the hybrid from the ground state's magnetic order, with atoms held and without spin–orbit coupling. The less a crystal screens, the more exact exchange it needs. In our tests against 125 nonmagnetic solids' measured gaps, HSE06 was mostly nearer where PBE0 gave under 5 eV, which averaged 0.5 too wide. PBE0 was nearer above. Beyond 6.5 eV both fell short. The DFT code gives the levels and the moments, and our own scripts find the band edges among them."}, "notes": ["The DFT code calculated the crystal as relaxed in r²SCAN, with no atom moved, in B3LYP, which has 20% exact exchange at every range, with parameters fitted to molecules."], "structure": {"cell": {"a": 12.15, "b": 25.342, "c": 12.896}, "sites": [["Sr", "16b", 0.1076, 0.2142, 0], ["Sr", "16b", 0.1209, 0.3775, 0.9769], ["V", "16b", 0.1072, 0.1303, 0.2554], ["Se", "16b", 0.0992, 0.0617, 0.9579], ["Se", "16b", 0.1082, 0.4497, 0.7235], ["Se", "16b", 0.1233, 0.0235, 0.507], ["O", "8a", 0, 0, 0.44], ["O", "16b", 0.0156, 0.4236, 0.5312], ["O", "16b", 0.0339, 0.4056, 0.7978], ["O", "16b", 0.0388, 0.2131, 0.5551], ["O", "16b", 0.0474, 0.0524, 0.8367], ["O", "16b", 0.0585, 0.165, 0.1596], ["O", "16b", 0.0696, 0.0504, 0.6146], ["O", "16b", 0.0703, 0.1546, 0.3978], ["O", "16b", 0.0768, 0.2166, 0.802], ["O", "16b", 0.0808, 0.3279, 0.46], ["O", "16b", 0.0871, 0.3706, 0.1891]], "relaxed_in": "r²SCAN", "starting_structure": "a measured one from the Crystallography Open Database"}, "values": {"band_gap_by_B3LYP_in_eV": 4.45}, "notes_on_the_results": {"notes": ["Band gap (B3LYP): 4.45 eV, direct, at Γ. The conduction bands are as low at the zone-boundary point k = (1, 0, 0), to within 0.01 eV. r²SCAN's own gap is 3.00 eV, and direct. Here k is in the reciprocal axes of the conventional cell."]}, "run_times": {"this_calculation": ["B3LYP single point with band energies (66 atoms, 9 k-points, bands at 4 k-points): 1.7 min on 32 vCPUs (AMD EPYC)."]}}